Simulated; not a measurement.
{"formula": "Tl2CdF4", "space_group": "I4/mmm", "property": "refractive index and optical absorption", "method": {"name": "r²SCAN by independent particles, moved to HSE06's gap, without excitons, local fields, phonons or spin–orbit coupling", "program": "dft", "known_error": "In our tests on 54 crystals with direct gaps over 1.2 eV, it missed the refractive index measured below the gap by 3% on average, while Abbe numbers were about a quarter too high, and absorption near the edge was often only half the measured."}, "notes": ["The onsets share the error of HSE06's gap. In our tests on ten halides of Tl or Pb, HSE06 without spin–orbit coupling missed the measured gap by 0.3 eV on average, either way.", "In our tests on five halides of Tl or Pb, HSE06's gap with the coupling was 0.4 to 1.0 eV narrower than the measured one.", "Coordinates of k are in the reciprocal axes of the conventional cell.", "The remaining notes are on the crystal's structure and ground state.", "Without spin–orbit coupling, the gap in r²SCAN of a halide of Tl or Pb is typically about 10% too narrow.", "With spin–orbit coupling a gap in r²SCAN is usually too narrow, so it needn't be nearer the real one than the gap without."], "caution": "Some of these results are doubtful; see the notes after them.", "structure": {"cell": {"a": 4.402, "c": 13.691}, "sites": [["Tl", "4e", 0, 0, 0.3518], ["Cd", "2a", 0, 0, 0], ["F", "4c", 0, 0.5, 0], ["F", "4e", 0, 0, 0.1624]], "relaxed_in": "r²SCAN", "starting_structure": "a calculated one from the Alexandria database"}, "values": {"refractive_index_at_long_wavelengths": 1.81, "electronic_permittivity": 3.28, "refractive_index_at_589_nm": 1.85, "refractive_index_at_589_nm_by_polarisation": {"across c": 1.84, "along c": 1.87}, "birefringence_at_long_wavelengths": 0.025, "birefringence_at_589_nm": 0.027, "abbe_number": 28, "onset_of_direct_absorption_at_1_per_μm_eV": 4.86, "onset_above_band_gap_eV": 0.08, "onset_of_direct_absorption_at_10_per_μm_eV": 5.17, "direct_absorption_at_589_nm_per_μm": 0, "efficiency_of_an_ideal_solar_cell_0.5_μm_thick_by_direct_absorption_percent": 0.0}, "ground_state": {"method": "r²SCAN", "program": "dft", "energy_above_hull_meV_per_atom": 27, "magnetic_order": "none"}, "notes_on_the_results": {"notes": ["Every transition is moved up by 0.82 eV, which makes the least direct gap 4.86 eV, as in HSE06. The band gap in HSE06 is 4.78 eV, and without phonons nothing is absorbed between the two.", "The transition across r²SCAN's least direct gap, at a point near k = (0.53, 0, 0.04), is allowed: its Kane energy 2|p|²/m is 1.51 eV, as a mean over polarisations (2.3 across c and 0.03 along c).", "The polarisations' onsets lie close together: their spread, from where one reaches 1 per μm to where all do, is 0.07 eV.", "Up to 12 eV, the mean ε₂, smoothed by 0.1 eV, has peaks of 5.0 at 6.2 eV, 3.8 at 7.4 eV and 4.2 at 9.4 eV.", "Spin–orbit coupling, which is left out, narrows the least direct gap by 0.16 eV, and may move the onsets by as much."]}, "run_times": {"this_property": ["HSE06 single point with band energies (7 atoms, 75 k-points, bands at 6 k-points): 5 s on 16 vCPUs (AMD EPYC).", "r²SCAN single point with independent-particle optics (7 atoms, 147 k-points, 64 bands, k·p interpolation between the k-points): 25 s on 4 vCPUs (Intel Xeon).", "r²SCAN single point with independent-particle optics (7 atoms, 147 k-points, 1 k-point for the optics, 15 empty bands): 6 s on 4 vCPUs (Intel Xeon).", "Together these used 3.4 vCPU-minutes."]}}